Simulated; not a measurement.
{"formula": "Li2SrGeS4", "space_group": "I-42m", "property": "surface energy and band edges", "of": {"face": "(1 0 0)", "termination": "2 S, with Li2SrGe at 1.29 Å beneath it as cut"}, "method": {"name": "r²SCAN on a slab, with HSE06 for the band edges that are marked so", "program": "dft", "known_error": "In our tests on ten faces, ionisation energies were on average 0.4 eV off in HSE06 and 0.8 in r²SCAN, and up to 1.1 and 1.7 too low (MgO), and seven faces' affinities 0.3 and 0.4 eV off on average, and up to 0.9 and 1.2; the surface energy is untested."}, "notes": ["The band edges are the crystal's own, and leave out the face's states in the gap.", "The cut breaks 7.8 Li–S (2.47 Å) and 7.8 Sr–S (3.09 Å) bonds per nm², for the two new faces together.", "The slab is bare and stoichiometric. A learned potential (PET-OMat) chose its cut and starting positions, from which r²SCAN relaxed it, with its middle held. A reconstruction may have been missed.", "The remaining notes are on the crystal's structure and ground state.", "The gap in r²SCAN is typically 20 to 30% too narrow, by our tests."], "structure": {"cell": {"a": 6.56, "c": 7.822}, "sites": [["Li", "4d", 0, 0.5, 0.25], ["Sr", "2a", 0, 0, 0], ["Ge", "2b", 0, 0, 0.5], ["S", "8i", 0.1959, 0.1959, 0.3379]], "relaxed_in": "r²SCAN", "starting_structure": "a measured one from the Crystallography Open Database", "slab": {"atoms": 48, "thickness_A": 19.7, "surface_cell": {"a": 6.56, "b": 7.82, "gamma": 90.0}}}, "values": {"surface_energy_J_per_m2": 0.5, "ionisation_energy_eV": 6.78, "electron_affinity_eV": 4.21, "ionisation_energy_hse06_eV": 7.2, "electron_affinity_hse06_eV": 3.96, "gap_at_face_eV": 2.45, "filled_surface_states_above_valence_top_eV": 0.11, "tensile_surface_stress_averaged_over_directions_N_per_m": 0.8, "outer_atoms_move_out_from_slab_middle_A": {"S": 0.09}}, "ground_state": {"method": "r²SCAN", "program": "dft", "energy_above_hull_meV_per_atom": 0, "magnetic_order": "none"}, "run_times": {"this_property": ["The learned potential PET-OMat, first guess at the structure, which DFT may not use (8 atoms): 8 s on 4 vCPUs (AMD EPYC).", "The learned potential PET-OMat, screening and relaxations of candidate slabs, 3 runs (at most 128 atoms): from 63 s (1 face) to 4.5 min (13 faces) on 16 vCPUs, summing to 6.7 min.", "r²SCAN relaxation in a fixed cell, 6 runs (cell with vacuum): from 15 s (48 atoms, 9 k-points, 4 steps) to 29 s (40 atoms, 9 k-points, 5 steps) on 16 vCPUs, summing to 2.1 min.", "r²SCAN single point, 8 runs: from 11 s (8 atoms, 96 k-points) to 62 s (32 atoms, 12 k-points, cell with vacuum) on 4 vCPUs, summing to 3.9 min.", "r²SCAN single point, 4 runs (cell with vacuum): from 20 s (40 atoms, 16 k-points) to 25 s (64 atoms, 8 k-points) on 16 vCPUs (Intel Xeon), summing to 92 s.", "r²SCAN single point with band energies, 3 runs (cell with vacuum): from 38 s (64 atoms, 8 k-points, bands at 14 k-points) to 73 s (40 atoms, 16 k-points, bands at 20 k-points) on 16 vCPUs, summing to 3.1 min.", "r²SCAN single point with band energies (8 atoms, 75 k-points, bands at 1 k-point): 9 s on 4 vCPUs (Intel Xeon).", "HSE06 single point with band energies (8 atoms, 75 k-points, bands at 3 k-points): 25 s on 16 vCPUs (Intel Xeon).", "HSE06 single point, 3 runs (4 k-points, cell with vacuum): from 24 s (24 atoms) to 39 s (48 atoms) on 16 vCPUs, summing to 98 s.", "Together these used 4.4 vCPU-hours.", "These runs were for 3 cuts of its faces together."]}}